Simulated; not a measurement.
{"formula": "Sr2Ta2O7", "space_group": "Cmcm", "property": "surface energy and band edges", "of": {"face": "(1 0 0)", "termination": "Sr2Ta2O7, with Sr2Ta2O7 at 1.98 Å beneath it as cut"}, "method": {"name": "r²SCAN on a slab, with HSE06 for the band edges that are marked so", "program": "dft", "known_error": "In our tests on ten faces, ionisation energies were on average 0.4 eV off in HSE06 and 0.8 in r²SCAN, and up to 1.1 and 1.7 too low (MgO), and seven faces' affinities 0.3 and 0.4 eV off on average, and up to 0.9 and 1.2; the surface energy is untested."}, "notes": ["The band edges are the crystal's own, and leave out the face's states in the gap.", "The cut breaks 15.4 Sr–O (2.49 to 2.84 Å) and 5.1 Ta–O (1.99 to 2.00 Å) bonds per nm², for the two new faces together.", "The slab is bare and stoichiometric. A learned potential (PET-OMat) chose its cut and starting positions, from which r²SCAN relaxed it, with its middle held. A reconstruction may have been missed.", "The values leave out spin–orbit coupling.", "The remaining notes are on the crystal's structure and ground state.", "In a wide-gap oxide of Ti, V, Nb, Ta, Mo or W, the gap in r²SCAN is typically 0 to 15% below the measured edge of absorption, by our tests."], "caution": "Some of these results are doubtful; see the notes after them.", "values": {"surface_energy_J_per_m2": 1.27, "ionisation_energy_eV": 5.46, "electron_affinity_eV": 1.98, "ionisation_energy_hse06_eV": 6.18, "electron_affinity_hse06_eV": 1.72, "gap_at_face_eV": 1.93, "filled_surface_states_above_valence_top_eV": 0.76, "empty_surface_states_below_conduction_bottom_eV": 0.79, "tensile_surface_stress_averaged_over_directions_N_per_m": 1.5, "outer_atoms_move_out_from_slab_middle_A": {"Sr": -0.13, "Ta": -0.12, "O": {"least": -0.06, "greatest": 0.19}}}, "structure": {"cell": {"a": 3.958, "b": 27.316, "c": 5.702}, "sites": [["Sr", "4c", 0, 0.2865, 0.25], ["Sr", "4c", 0, 0.5533, 0.25], ["Ta", "4c", 0, 0.1597, 0.25], ["Ta", "4c", 0, 0.945, 0.25], ["O", "4a", 0, 0, 0], ["O", "4c", 0, 0.453, 0.25], ["O", "4c", 0, 0.6493, 0.25], ["O", "8f", 0, 0.0992, 0.008], ["O", "8f", 0, 0.2063, 0.0119]], "relaxed_in": "r²SCAN", "starting_structure": "a calculated one from the Materials Project", "slab": {"atoms": 198, "thickness_A": 17.8, "surface_cell": {"a": 5.7, "b": 27.32, "gamma": 90.0}}}, "ground_state": {"method": "r²SCAN", "program": "dft", "energy_above_hull_meV_per_atom": 0, "magnetic_order": "none"}, "notes_on_the_results": {"notes": ["The surface energy isn't converged with thickness: a thinner slab gives 1.13 J/m².", "The surface stress isn't converged with thickness: a thinner slab gives 1.8 N/m."]}, "run_times": {"this_property": ["The learned potential PET-OMat, first guess at the structure, which DFT may not use (22 atoms): 11 s on 4 vCPUs (AMD EPYC).", "The learned potential PET-OMat, screening and relaxations of candidate slabs, 5 runs: from 9 s (at most 128 atoms) to 10 min (at most 128 atoms, 12 faces) on 16 vCPUs, summing to 25 min.", "r²SCAN relaxation in a fixed cell, 8 runs (cell with vacuum): from 30 s (22 atoms, 15 k-points, 4 steps) to 40 min (198 atoms, 3 k-points, 11 steps) on 16 vCPUs, summing to 99 min.", "r²SCAN single point, 4 runs (22 atoms): from 20 s (48 k-points) to 39 s (24 k-points, cell with vacuum) on 4 vCPUs (AMD EPYC), summing to 1.8 min.", "r²SCAN single point, 11 runs: from 11 s (22 atoms, 52 k-points) to 6.1 min (198 atoms, 4 k-points, cell with vacuum) on 16 vCPUs (AMD EPYC), summing to 20 min.", "r²SCAN single point with band energies, 4 runs (cell with vacuum): from 1.7 min (44 atoms, 24 k-points, bands at 33 k-points) to 25 min (198 atoms, 4 k-points, bands at 13 k-points) on 16 vCPUs (AMD EPYC), summing to 45 min.", "r²SCAN single point with band energies (22 atoms, 36 k-points, bands at 1 k-point): 13 s on 4 vCPUs (AMD EPYC).", "HSE06 single point with band energies (22 atoms, 36 k-points, bands at 4 k-points): 2.1 min on 16 vCPUs (AMD EPYC).", "HSE06 single point, 3 runs (cell with vacuum): from 1.8 min (22 atoms, 12 k-points) to 32 min (66 atoms, 3 k-points) on 16 vCPUs (AMD EPYC), summing to 62 min.", "HSE06 single point (132 atoms, 3 k-points, cell with vacuum): 2.5 h on 32 vCPUs (Intel Xeon).", "Together these used 147 vCPU-hours.", "These runs were for 4 cuts of its faces together."]}}